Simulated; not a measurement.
{"formula": "AgBi2InS5", "space_group": "Cmc2_1", "property": "point defect", "of": {"defect": "Sn on Bi's site", "site": ["Bi", "4a", 0, 0.347, 0.2778]}, "method": {"name": "r²SCAN supercell at one k-point, searched from several starting structures in PBEsol, corrected for its size, and set against HSE06's band edges", "program": "VASP 6.6.1, with our DFT code for the band edges and the permittivity, and pydefect 0.10.1 for the correction"}, "notes": ["Charges from +1 to −1 were calculated, in a supercell of 54 atoms whose images lie 10.6 Å apart. There, at one mean-value k-point, away from Γ, VASP relaxed eleven defect structures with PBEsol, and then, with r²SCAN, the best at each charge that the defect held. A relaxation stops, often at its first step in the second functional, once it is predicted to gain under 4 meV more in the first or 8 meV in the second, and that gain is counted. One that runs out of steps may have up to 50 meV left. The size correction (after Kumagai and Oba) uses a static permittivity of 16 to 84 by axis. Of two sites it is on the one that is lowest at a charge of −1, by 0.21 eV in PBEsol. Its other charges were started only there, and on another site its levels may differ.", "The remaining notes are on the crystal's structure and ground state.", "r²SCAN puts Cu's and Ag's filled d levels too high, so such a compound's gap is typically 0.6 to 1.1 eV too narrow, and can close.", "With spin–orbit coupling a gap in r²SCAN is usually too narrow, so it needn't be nearer the real one than the gap without."], "caution": "Some of these results are doubtful; see the notes after them.", "structure": {"cell": {"a": 3.923, "b": 17.691, "c": 12.714}, "sites": [["Ag", "4a", 0, 0.0124, 0], ["Bi", "4a", 0, 0.347, 0.2778], ["Bi", "4a", 0, 0.4047, 0.7338], ["In", "4a", 0, 0.2937, 0.9828], ["S", "4a", 0, 0.0033, 0.6972], ["S", "4a", 0, 0.1453, 0.924], ["S", "4a", 0, 0.2064, 0.329], ["S", "4a", 0, 0.2192, 0.6136], ["S", "4a", 0, 0.4347, 0.9328]], "relaxed_in": "r²SCAN", "starting_structure": "a calculated one from the Alexandria database"}, "values": {"host_band_gap_eV": 1.86, "stable_charges": [1, -1], "further_charges_may_be_stable": true, "transition_levels": [{"charges": "+1/-1", "above_valence_band_eV": 0.07, "below_conduction_band_eV": 1.8}], "formation_energy_with_fermi_level_at_valence_band_top_eV": {"+1": 0.96, "-1": 1.09}, "formation_energy_with_fermi_level_in_mid_gap_eV": 0.16, "growth_for_these_energies": {"favours_the_defect": "most", "chemical_potentials_from_elements_at_0_K_eV": {"Sn": -0.33, "Bi": -0.09}, "in_equilibrium_with": ["the phases into which the crystal would decompose, in its place", "solid Bi₂S₃ from the Materials Project", "solid AgInS₂ from the Materials Project", "solid SnS from the Materials Project", "solid AgInSnS₄ from the Materials Project"]}}, "ground_state": {"method": "r²SCAN", "program": "our DFT code", "energy_above_hull_meV_per_atom": 46, "magnetic_order": "none"}, "notes_on_the_results": {"notes": ["Aligned by the mean electrostatic potential, HSE06's valence-band top lies 0.47 eV below r²SCAN's, and its conduction-band bottom 0.09 eV above r²SCAN's, whose gap is 1.30 eV with the supercell's settings. These values leave out spin–orbit coupling, which narrows the ground state's gap by 0.33 eV. Unless it is said below, a deep level stays put while those edges move, so its depth changes by that edge's shift.", "The level (+1/−1) takes more than one electron at once, but there the charge 0 lies 0.05 eV higher by a hydrogen-like estimate, so near that a negative U isn't shown.", "At a charge of −1, it has 5 S at 2.61 to 3.25 Å, where Bi had 5 S at 2.57 to 3.09 Å. At a charge of +1, it has 5 S at 2.63 to 3.00 Å, where Bi had 5 S at 2.57 to 3.09 Å (of which 1 S is now 3.65 Å away), and lies 0.9 Å off the site, and one Ag atom has moved 1.1 Å away from the defect's site, and two S have formed a bond of 2.10 Å.", "These energies put the crystal 46 meV per atom above its competing phases of other formulas, so it is taken as level with them, which narrows the chemical potentials' range or fixes them.", "With the Fermi level less than 0.77 eV below the conduction-band bottom its energy is below zero, so it would form until it had pushed the Fermi level back.", "The level (+1/−1) lies inside r²SCAN's own valence band, and would leave the gap if it moved with that edge to HSE06's. The level (+1/−1) lies so near the valence-band top that the charge +1 may not be stable. Only the nearest neighbours are listed, so longer bonds may be left out."], "on_the_method": {"known_error": "Twenty donors' levels were 0.15 eV from measured ones on average, but the seven deeper than 0.1 eV were 0.4 off and the worst 1.4; formation energies were 0.5 eV off for Schottky and Frenkel pairs, nearly all in halides, and a like calculation of neutral oxygen vacancies was 0.8 eV off."}}, "run_times": {"this_property": ["Our DFT code, r²SCAN single point (18 atoms, 24 k-points): 15 s on 4 vCPUs (AMD EPYC).", "Our DFT code, HSE06 single point with band energies (18 atoms, 60 k-points, bands at 3 k-points): 4.1 min on 32 vCPUs (Intel Xeon).", "Our DFT code, r²SCAN single point with band energies (18 atoms, 81 k-points, bands at 4 k-points): 27 s on 4 vCPUs (AMD EPYC).", "Our DFT code, r²SCAN DFPT Γ-point phonons, permittivity and Born charges with their ground state (18 atoms, 81 k-points, further k-points of its own for the field's response): 2.9 min on 16 vCPUs (AMD EPYC).", "Our DFT code, r²SCAN DFPT Γ-point phonons with their ground state (18 atoms, 240 k-points): 4.5 min on 16 vCPUs (AMD EPYC).", "pydefect, finite-size charge corrections, 10 runs: 2 to 3 s each on 4 vCPUs (AMD EPYC), summing to 28 s.", "Its runs, timed or not, include those on the perfect crystal, and any on an element, but not those behind its hull of competing phases."]}}